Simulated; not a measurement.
{"formula": "BiAlS2", "space_group": "P3m1", "property": "optical response and colour of a metal", "method": {"name": "r²SCAN+rVV10", "program": "dft", "known_error": "In our tests on 21 metals, its reflectance near 633 nm missed the measured one by 4 percentage points in the median, but by 19 to 28 in copper, TiN and AuAl₂, and in an earlier test by 38 in VN."}, "notes": ["The spectrum is that of independent particles, without local fields or spin–orbit coupling. The free electrons' damping isn't calculated, but taken as 0.1 eV. The transitions between bands are smeared by 0.1 eV, and their lifetimes, which would smooth peaks and dips, are left out.", "Local fields would change ε most for light polarised perpendicular to its layers.", "The lowest plasmon is taken as the first energy at which ε₁ rises through zero with an ε₂ under 2, or under 5 if that zero is sharp. The strongest peak of energy loss can lie far higher."], "caution": "The crystal's structure or ground state is in some doubt; see the notes after the results.", "structure": {"cell": {"a": 3.493, "c": 8.048}, "sites": [["Bi", "1a", 0, 0, 0], ["Al", "1b", "1/3", "2/3", 0.4935], ["S", "1a", 0, 0, 0.3239], ["S", "1c", "2/3", "1/3", 0.6497]], "relaxed_in": "r²SCAN+rVV10", "starting_structure": "a calculated one from the Alexandria database"}, "values": {"unscreened_plasma_energy_of_free_electrons_eV": 4.98, "least_unscreened_plasma_energy_over_polarisations_eV": 0.41, "polarisation_of_plasmon_and_onset": "across c", "lowest_plasmon_eV": 1.68, "interband_onset_eV": 1.67, "width_of_clear_window_above_plasmon_eV": 0.0, "reflectance_percent": {"450 nm": 39, "550 nm": 40, "633 nm": 30, "650 nm": 28}, "permittivity_at_633_nm": {"ε1": 8.4, "ε2": 4.3}, "dip_in_reflectance": {"wavelength_nm": 720, "reflectance_percent": 21}, "interband_ε2": {"0.5 eV": 0.0, "0.75 eV": 0.0, "1 eV": 0.0, "1.25 eV": 0.0, "1.5 eV": 0.04, "2 eV": 4.7, "3 eV": 6.4, "5 eV": 6.0}, "colour_CIELAB": {"L*": 68, "a*": -9, "b*": -2, "C*": 9}, "sunlight_absorbed_by_an_opaque_piece_percent": 49, "daylight_through_a_10_nm_film_percent": 41, "width_of_hyperbolic_range_eV": 1.32, "absorption_of_a_small_sphere_in_water_um2_per_um3": {"400 to 700 nm": 18, "700 to 1350 nm": 14}, "mean_interband_ε2_from_800_to_2500_nm": 0.01}, "ground_state": {"method": "r²SCAN+rVV10", "program": "dft", "energy_above_hull_meV_per_atom": 34, "magnetic_order": "none"}, "notes_on_the_results": {"notes": ["A reflectance is a flat surface's at normal incidence, and the colour is that of its mirror reflection in daylight. They and ε are means over polarisations. The film is free-standing, and the sunlight is AM1.5G. The sphere is far smaller than the wavelength, and a value for a range is a mean over photon energy. The dip is the lowest clear local minimum from 390 to 750 nm, and its place is only rough.", "The crystal is so anisotropic that the film is calculated from the whole tensor of ε, and not from its mean. The film's value is the daylight that passes through flat grains which are much wider than the wavelength, averaged over all their orientations, for unpolarised light that falls face on. A single crystal 10 nm thick would pass 38 to 44%, depending on its orientation. A film whose grains are far smaller than its thickness would pass 42%, by Bruggeman's effective medium. We haven't tested either model of the grains against a measured film, and grains of a size between them can give a value outside both.", "The free electrons' plasma energy is 4.98 eV (6.1 across c and 0.4 along c). The plasmon is given for light polarised across c, where the crystal conducts best. With the transitions between bands, the lowest plasmon lies at 1.68 eV, where that polarisation's ε₁ rises through zero and ε₂, with the free electrons' part, is 1.9. By axis, the lowest plasmons are: 1.68 eV across c and none under 8 eV (a zero at 4.96 eV is too damped) along c.", "Up to 8 eV, the mean ε₂ of the transitions between bands has local peaks of 8.6 at 2.4 eV, 14 at 3.8 eV and 8.9 at 6.7 eV. For light polarised across c, the ε₂ of the transitions between bands first reaches 1 at 1.67 eV. It is over 1 at the plasmon, so no clear window, in which it would stay under 1, opens there.", "At 633 nm, depending on the polarisation, it reflects 26% across c and 36% along c, a contrast of 9 points by the unrounded values.", "Between 0.5 and 5 eV, a small sphere of it in water absorbs with its most prominent peak at 1.56 eV, where its cross-section for each volume is 100 μm² per μm³ and ε is −3.5 + 1.1i for the polarisation that absorbs most. The sphere's plasmon needs ε₁ near −3.5 and a small ε₂.", "From 0.3 eV, the lowest energy that is looked at, to 1.62 eV the crystal is hyperbolic: ε₁ is negative for one polarisation and positive for another, and in both larger in size than ε₂. The loss matters least at 1.10 eV, where ε is −21 + 2.8i across c and 12 + 0.01i along c. Its upper end is set by the negative ε₁, and just beyond it ε is −1.4 + 1.4i across c.", "The remaining notes are on the crystal's structure and ground state.", "Another structure of this formula, one from Alexandria in space group R-3m, lies 29 meV per atom below the crystal."]}, "run_times": {"this_property": ["r²SCAN+rVV10 single point with independent-particle optics (4 atoms, 882 k-points, 41 bands, k·p interpolation between the k-points): 28 s on 4 vCPUs (AMD EPYC)."]}}